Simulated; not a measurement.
{"formula": "Ti4ON3", "space_group": "Pm-3m", "property": "core-level shift in X-ray photoemission", "of": {"line": "O 1s", "reference": "IrO₂, in space group 136"}, "method": {"name": "r²SCAN without spin–orbit coupling, with a core electron lifted to the Fermi level on one atom in a supercell of 64 atoms, and the valence electrons relaxed (ΔSCF). Our own script subtracts the reference crystal's result", "program": "VASP 6.6.1", "known_error": "In our tests on 43 lines of metals it missed the measured shifts by 0.3 eV on average, and Pd's and Pt's in intermetallics were about 0.6 too high."}, "notes": ["A positive shift is a higher binding energy than the reference's. The initial-state part is from the level's depth in the ground state, and the screening part is positive where the hole is screened less well than in the reference. Satellites, vibrations and surfaces are left out.", "The level's depth is from the crystal's own cell, and the screening part from two runs of the supercell with the same settings, with the hole and without. There the hole's atom is a species of its own, and the others may have softer PAW files.", "The reference was calculated at its measured structure."], "values": {"binding_energy_from_the_fermi_level_eV": 532.37, "binding_energy_shift_eV": 2.37, "initial_state_part_eV": 1.8, "screening_part_eV": 0.56, "counted_from": "the Fermi level", "reference_counted_from": "the Fermi level"}, "structure": {"cell": {"a": 4.238}, "sites": [["Ti", "1a", 0, 0, 0], ["Ti", "3c", 0, 0.5, 0.5], ["O", "1b", 0.5, 0.5, 0.5], ["N", "3d", 0.5, 0, 0]], "relaxed_in": "r²SCAN", "starting_structure": "an ordered model of a disordered alloy, made by putting other elements into a structure from the Materials Project or the Crystallography Open Database and relaxing it with the learned potential PET-OMat"}, "ground_state": {"method": "r²SCAN", "program": "our DFT code", "energy_above_hull_meV_per_atom": 59, "magnetic_order": "none"}, "run_times": {"this_property": ["VASP, r²SCAN ground state with its core levels, 2 runs: 39 s (8 atoms, 1,372 k-points) and 61 s (6 atoms, 1,408 k-points) on 16 vCPUs (AMD EPYC).", "VASP, r²SCAN ΔSCF core-level binding energy from a ground state and a core-hole run, 2 runs: 10 min (64 atoms, 54 k-points) and 15 min (48 atoms, 75 k-points) on 16 vCPUs.", "Together these used 7.2 vCPU-hours.", "Its runs, timed or not, include those on its reference."]}}